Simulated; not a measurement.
{"formula": "SiSe2", "space_group": "P2_1/c", "property": "point defect", "of": {"defect": "Br on Se's site", "site": ["Se", "4e", 0.4929, 0.1918, 0.7288]}, "method": {"name": "DD-RSH-CAM supercell at one k-point, with the atoms held where r²SCAN+rVV10 left them after a search in PBEsol, and corrected for its size", "program": "VASP 6.6.1, with our DFT code for the band gap and the permittivities, and pydefect 0.10.1 for the correction", "known_error": "Seventeen donors' levels were 0.19 eV from measured ones on average, but the six deeper than 0.1 eV were 0.4 off and the worst 1.7."}, "notes": ["Charges from +1 to −3 were calculated, in a supercell of 72 atoms whose images lie 9.6 Å apart. There, at one mean-value k-point, away from Γ, VASP relaxed 20 defect structures with PBEsol, and then, with r²SCAN+rVV10, the best at each charge that the defect held. A relaxation stops, often at its first step in the second functional, once it is predicted to gain under 4 meV more in the first or 8 meV in the second, and that gain is counted. One that runs out of steps may have up to 50 meV left. The size correction (after Kumagai and Oba) uses a static permittivity of 5.0 to 7.2 by axis. Of three sites it is on the one that is lowest at a charge of +1, by 0.02 and 0.03 eV in PBEsol. Its other charges were started only there, and on another site its levels may differ. Of the four sites that Se has, only three were calculated.", "Only the nearest neighbours are listed, so longer bonds may be left out.", "The exact exchange is cut off at 7.8 Å, the radius of a sphere of the supercell's volume, but the nearest images lie only 9.6 Å apart. So electrons partly exchange with their own copies, which lowers the valence band, and can put a level in DD-RSH-CAM too high in the gap by some tenths of an eV.", "The remaining notes are on the crystal's structure and ground state.", "The gap in r²SCAN+rVV10 is typically 20 to 30% too narrow, by our tests."], "caution": "Some of these results are doubtful; see the notes after them.", "structure": {"cell": {"a": 6.302, "b": 16.984, "c": 6.173, "beta": 100.23}, "sites": [["Si", "4e", 0.1231, 0.0644, 0.1221], ["Si", "4e", 0.3649, 0.1951, 0.3578], ["Se", "4e", 0.0084, 0.0488, 0.7524], ["Se", "4e", -0.0024, 0.6809, 0.2584], ["Se", "4e", 0.4929, 0.1918, 0.7288], ["Se", "4e", 0.4856, 0.0778, 0.2434]], "relaxed_in": "r²SCAN+rVV10", "starting_structure": "a calculated one from the Materials Cloud three-dimensional crystals database, as copied in the data set Massive Atomic Diversity"}, "values": {"host_band_gap_eV": 3.86, "stable_charges": [1, 0, -1], "transition_levels": [{"charges": "+1/0", "above_valence_band_eV": 2.41, "below_conduction_band_eV": 1.45}, {"charges": "0/-1", "above_valence_band_eV": 2.65, "below_conduction_band_eV": 1.22}]}, "ground_state": {"method": "r²SCAN+rVV10", "program": "our DFT code", "energy_above_hull_meV_per_atom": 0, "magnetic_order": "none"}, "notes_on_the_results": {"notes": ["VASP then ran DD-RSH-CAM on five of the defect's structures and on the perfect cell, with the atoms held. Those are the states that were stable in r²SCAN or might become so, and the hybrid hasn't tested any other charge. The valence-band top is the perfect cell's highest level, moved by r²SCAN's step from its k-point to the true top, and the gap of 3.9 eV is DD-RSH-CAM's by our DFT code. DD-RSH-CAM's share of exact exchange falls from 100% at short range to 20% at long range, which is the inverse of the crystal's electronic permittivity, and is half way between at 0.4 Å.", "As the Fermi level rises through the gap, the defect's charge goes from +1 to 0, then −1. (+1/0) lies 2.41 eV above the valence-band top and 1.45 eV below the conduction-band bottom. (0/−1) lies 2.65 eV above the valence-band top and 1.22 eV below the conduction-band bottom.", "Counting from the valence-band top, the study from r²SCAN+rVV10's energies, in HSE06's gap of 3.2 eV, has (+1/0) at 1.95 eV; (0/−1) at 2.10 eV. That puts (+1/0) 1.29 eV and (0/−1) 1.14 eV below HSE06's conduction-band bottom.", "At a charge of +1, it has 2 Si at 2.43 Å, where Se had 2 Si at 2.29 Å. At a charge of 0, with one unpaired electron and 60% of the atoms' spin on one Si and one Se, it has 1 Si at 2.24 Å, where Se had 2 Si at 2.29 Å (of which 1 Si is now 3.01 Å away), and lies 0.5 Å off the site. At a charge of −1, it has 1 Si at 2.35 Å, where Se had 2 Si at 2.29 Å (of which 1 Si is now 3.11 Å away), and lies 1.0 Å off the site, and 2 Si atoms have moved 0.6 to 0.7 Å off their sites.", "The charge 0 is stable by only 0.12 eV, which is within this method's error, so it may not be stable at all."]}, "run_times": {"this_property": ["Our DFT code, r²SCAN DFPT permittivity and Born charges with their ground state (24 atoms, 30 k-points, further k-points of its own for the field's response): 68 s on 16 vCPUs (AMD EPYC).", "Our DFT code, RPA@r²SCAN dielectric matrix at one q-point with its ground state (24 atoms, 2 k-points, 2,713 empty bands, 100 eV screening cutoff): 3.1 min on 16 vCPUs (AMD EPYC).", "Our DFT code, DD-RSH-CAM single point (24 atoms, 16 k-points): 2.4 min on 32 vCPUs (AMD EPYC).", "Our DFT code, DD-RSH-CAM's screened stand-in single point with band energies (24 atoms, 16 k-points, bands at 2 k-points): 4.0 min on 32 vCPUs (AMD EPYC).", "Our DFT code, r²SCAN single point, 2 runs (24 atoms): 21 s (16 k-points) and 58 s (64 k-points) on 4 vCPUs (Intel Xeon 6975P-C).", "Our DFT code, r²SCAN single point with band energies, 4 runs (24 atoms): from 17 s (30 k-points, bands at 4 k-points) to 80 s (16 k-points, bands at 30 k-points) on 4 vCPUs, summing to 3.1 min.", "Our DFT code, HSE06 single point with band energies (24 atoms, 16 k-points, bands at 2 k-points): 3.0 min on 32 vCPUs (AMD EPYC).", "Our DFT code, r²SCAN DFPT Γ-point phonons, permittivity and Born charges with their ground state (24 atoms, 30 k-points, further k-points of its own for the field's response): 8 s on one H100 GPU.", "pydefect, finite-size charge corrections, 25 runs: 1 to 3 s each on 4 vCPUs (AMD EPYC), summing to 55 s.", "Its runs, timed or not, include those on the perfect crystal, and the semilocal search for the defect's structures."]}}